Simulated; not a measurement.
{"formula": "MgGa2S4", "space_group": "C2/c", "property": "large polarons", "method": {"name": "r²SCAN, by Fröhlich's model and Feynman's solution of it, from the band masses, the Born charges and the vibrations at Γ", "program": "our DFT code", "known_error": "In our tests on six simple semiconductors and halides, the electrons' coupling lay within 20% of the value that follows from measurements in five (listed by Devreese, arXiv:cond-mat/0004497) and was half of it in CuCl (whose measured phonon we took from memory), and holes, edges of d or f bands and compounds of Pb, Bi or Po weren't tested."}, "notes": ["Masses are in electron masses, at the polar phonons' energy from each band edge, and α is the Fröhlich coupling. The model leaves out short-range forces, which can trap a carrier whatever its α.", "The remaining notes are on the crystal's structure and ground state.", "The gap in r²SCAN is typically 20 to 30% too narrow, by our tests."], "caution": "The crystal's structure or ground state is in some doubt; see the notes after the results.", "structure": {"cell": {"a": 12.861, "b": 22.63, "c": 6.411, "beta": 108.52}, "sites": [["Mg", "4e", 0, 0.044, 0.25], ["Mg", "4e", 0, 0.2188, 0.25], ["Mg", "4e", 0, 0.8699, 0.25], ["Ga", "8f", 0.1859, 0.2996, 0.8546], ["Ga", "8f", 0.2107, 0.3748, 0.3838], ["Ga", "8f", 0.215, 0.4597, 0.8849], ["S", "8f", 0.1061, 0.0442, 0.9802], ["S", "8f", 0.1078, 0.1325, 0.4803], ["S", "8f", 0.117, 0.3025, 0.4894], ["S", "8f", 0.1281, 0.217, 0.9959], ["S", "8f", 0.13, 0.3821, 0.0029], ["S", "8f", 0.1384, 0.4594, 0.5022]], "relaxed_in": "r²SCAN", "starting_structure": "a calculated one from the Materials Project"}, "values": {"electron_frohlich_coupling": 0.877, "electron_polaron_binding_meV": 35, "electron_polaron_mass_m_e": 0.34, "hole_frohlich_coupling": 2.89, "hole_polaron_binding_meV": 119, "hole_polaron_mass_m_e": null, "mean_longitudinal_polar_phonon_meV": 40}, "ground_state": {"method": "r²SCAN", "program": "our DFT code", "energy_above_hull_meV_per_atom": 0, "magnetic_order": "none"}, "notes_on_the_results": {"notes": ["ε∞ is 5.15 and ε₀ is 9.27, and 1/ε∞ − 1/ε₀, as a mean over directions, is 0.0864. The longitudinal polar modes that screen most lie between 22 and 54 meV.", "Electrons, at Γ: the conductivity mass is 0.29, and α uses ⟨√m⟩² = 0.29. Summed over the polar modes, α is 0.88, and with a mean phonon of 40 meV the length √(ħ/2mω) is 18.3 Å. The polaron is bound by 35.3 meV, and its mass is 0.34.", "Holes, at Γ: the conductivity mass is 2.7, and α uses ⟨√m⟩² = 3.0. Summed over the polar modes, α is 2.89, and with a mean phonon of 40 meV the length √(ħ/2mω) is 5.6 Å. The polaron is bound by 119 meV, and its mass is 6.9. With the band's anisotropy, the coupling adds to the polaron's mass, to first order, as α = 4.45 would in a round band. By direction and band, the masses run from about 0.53 to 12 or more, so one mass stands for them only roughly. So heavy a carrier, with so short a length, may really be a small polaron, which this model doesn't describe. The band is no ellipsoid, and by a rough estimate its warping could change the polaron's mass by over a fifth. So the polaron's mass counts as no value.", "Each band within 0.12 eV of an edge is calculated out to 0.4 Å⁻¹ from it, and interpolated smoothly between the calculated directions. The conductivity mass is from the carriers' mean squared speed in those bands, by Boltzmann's weights. Their kT is set to two fifths of the phonons' energy, so that a parabolic band's current would be carried at that energy.", "For the coupling and the range of masses, a band is taken as a parabola in each direction, which understates α and the polaron's mass where it flattens further out. Where it doesn't reach the phonons' energy, the parabola is fitted where it comes nearest to that, and is rough. In the coupling, a split-off band counts by its Boltzmann factor at 300 K, or is left out if it's over 0.04 eV away and flat in some direction. A polaron's mass is the conductivity mass times the factor that Feynman's whole solution gives for the ellipsoid that best fits its band.", "The remaining notes are on the crystal's structure and ground state.", "Only estimates put some other structures of this formula higher, so one may still be lower. They rest partly on a stored DFT result in ABINIT's r²SCAN, shifted by a fit to the scale of our DFT code's r²SCAN, and partly on a structure that a learned potential relaxed, and DFT didn't."]}, "run_times": {"this_property": ["Our DFT code, r²SCAN DFPT Γ-point phonons, permittivity and Born charges with their ground state (42 atoms, 20 k-points, further k-points of its own for the field's response): 6.0 min on 16 vCPUs (Intel Xeon).", "Our DFT code, r²SCAN single point with band energies (42 atoms, 12 k-points, bands at 105 k-points): 1.7 min on 16 vCPUs (Intel Xeon).", "Together these used 2.0 vCPU-hours."]}}